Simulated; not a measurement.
{"material": "amorphous SiO₂/largely crystalline HfO₂ with an oxide layer of 75% Sr and 25% Nb", "family": "dipole layers between amorphous silica and largely crystalline hafnia", "design": {"dopant": "Nb", "codopant": "Sr", "share": 75}, "added_cations_1e14_per_cm2": {"Nb": 1.81, "Sr": 5.44}, "method": "Learned potentials made this structure. NEP89 quenched the two films, and PET-MAD relaxed them, and then, with every mass set to 25 u, melted the middle of the stack at 5000 K, held it at 3200 K for 4.5 ps, cooled it to 1400 K in 9 ps and then to 100 K, and relaxed it. r²SCAN at 500 eV (PAW, Γ point, dipole correction) then relaxed it for up to 12 steps, towards 0.12 eV/Å. Atoms tagged 0 stayed where the potentials put them, and those tagged 2 moved as one body. The undoped stacks' and crystalline oxides' values were calculated beforehand in the DFT code, with the same PAW files. A threshold shift is the vacuum step of a blank, which is the same stack with a layer of HfO₂, less this stack's.", "check_against_measurements": "This method missed its check: for six elements, differences between mean shifts were 0.32 V off, where 0.25 was allowed and predicting no change gives 0.44. That supports a large change's direction, and not its size. The other quantities are unchecked. No measured shift was compared for Nb. Measured with Sr alone, in other stacks: the most negative of five caps of unknown dose (Kirsch et al., Applied Physics Letters, 2008), whose shifts were 0.25 to 0.6 V in size (Sivasubramani et al., VLSI Symposium 2007).", "limits": "There is no silicon channel, gate metal or fixed charge, and the layer was put at the interface by hand. The potentials have no explicit long-range electrostatics. PET-MAD's energies favour large dipoles more than r²SCAN's do, so it probably exaggerates differences between layers. The slab's free faces can set its gap. The melt's height is fixed by an assumed volume for each oxide, which the added thickness mostly repeats.", "note": "This is one small glass. Its step scatters from glass to glass by 0.6 to 1.2 V, depending on the layer, so only the mean of many is a prediction. A state's shares are as the DFT code divides it among the atoms, and another division would give other shares.", "zero_of_the_shifts": "The blank only adds HfO₂ to HfO₂, which should shift nothing, yet its vacuum step lies 0.26 ± 0.05 V from that of the stack with no layer, for an unknown cause. So the zero of these shifts is unsure by about that much, and those from the blank were mostly more negative than the measured ones.", "threshold_shift_of_all_cells_V": {"mean": -0.974, "standard_error": 0.083, "cells": 128, "mean_from_the_stack_with_no_layer": -0.709}, "r2SCAN": {"vacuum_step_hafnia_less_silica_eV": -0.439, "slab_gap_eV": 3.586, "highest_filled_state_shares": {"Si": 0.02, "O": 0.95, "Hf": 0.01, "Sr": 0.02, "Nb": 0.0}, "lowest_empty_state_shares": {"Si": 0.01, "O": 0.35, "Hf": 0.03, "Sr": 0.0, "Nb": 0.61}, "threshold_shift_V": -0.809, "largest_force_left_eV_per_angstrom": 0.455, "dopants": {"Nb": {"effective_coordination_number": 4.59, "oxygen_bond_angstrom": 1.896, "share_of_its_oxygens_on_Si": 0.33, "share_of_its_oxygens_on_Hf": 0.56}, "Sr": {"effective_coordination_number": 5.27, "oxygen_bond_angstrom": 2.553, "share_of_its_oxygens_on_Si": 0.8, "share_of_its_oxygens_on_Hf": 0.24}}, "Si_O_Si_bridges": 40, "oxygens_on_one_Si": 16, "O_O_bonds": 0}, "structure_from_the_learned_potentials": {"cell_angstrom": [10.5, 10.5, 29.0], "elements": "Si O O O O O O Si O Si O O Si O Si Si O O O O O O O Si O Si Si Si O Si O O Si O Si O O O Si Si O O O O O O Si Si O O O O O O Si Si O O O O O Si Si O O O O Si O Si O Si Hf O O Hf O O Hf Hf Hf O O Hf O O Hf O O O O O O Hf Hf O O Hf O O O O O O O O Hf O O Hf O O Hf Hf O O Hf O O O O O O Hf O Hf O O O Hf O O O Hf Hf Hf Hf O O O O O Hf Hf Sr O Sr O O O Sr O Sr Sr O O Nb Nb Sr O O O O", "tags": "1110101010101110100110010101011000111110100101100001110011010011010000012111122211122211212122121112111211122212212212112221211112122121212122221111111111111111111", "positions_angstrom": [[6.572, 1.882, 13.887], [0.671, 0.286, 11.186], [0.981, 6.676, 15.65], [4.388, 4.452, 6.014], [2.886, 9.361, 11.581], [7.135, 4.186, 5.947], [2.214, 2.041, 12.196], [8.097, 5.47, 6.322], [6.673, 2.127, 12.257], [2.338, 1.19, 5.758], [6.428, 1.522, 9.712], [5.652, 2.505, 7.391], [5.267, 7.107, 9.53], [6.748, 6.45, 9.902], [10.109, 5.976, 16.178], [0.326, 8.301, 8.383], [9.322, 6.339, 11.748], [5.387, 7.601, 7.991], [7.51, 8.94, 6.925], [10.11, 2.238, 12.666], [3.893, 6.342, 9.9], [2.685, 3.723, 7.726], [7.8, 0.941, 7.515], [0.832, 1.196, 12.618], [9.202, 10.196, 5.369], [6.49, 0.868, 11.218], [0.176, 9.542, 5.701], [2.738, 5.869, 10.996], [9.549, 5.746, 5.621], [2.452, 2.754, 10.788], [1.232, 6.127, 10.352], [5.148, 8.707, 5.73], [6.307, 1.23, 8.163], [0.181, 9.492, 7.315], [1.414, 9.369, 10.918], [7.582, 2.853, 14.615], [9.773, 7.819, 9.564], [5.264, 8.402, 10.552], [7.365, 5.079, 9.122], [5.132, 10.328, 5.986], [6.401, 6.54, 13.395], [1.743, 5.409, 5.786], [5.978, 4.854, 8.228], [2.928, 4.242, 11.067], [0.517, 6.892, 7.593], [3.381, 1.993, 9.638], [4.484, 9.254, 11.711], [0.481, 6.482, 6.019], [0.49, 7.967, 5.233], [2.345, 2.781, 5.3], [3.814, 0.568, 5.44], [4.883, 8.698, 13.16], [1.515, 8.948, 9.349], [1.017, 0.32, 13.925], [2.765, 4.144, 6.156], [6.256, 7.944, 6.661], [7.922, 4.05, 10.165], [2.05, 5.714, 18.248], [8.501, 5.274, 7.898], [5.008, 2.136, 14.374], [6.557, 0.323, 5.323], [7.849, 10.387, 6.254], [5.388, 7.472, 14.226], [0.567, 8.265, 11.767], [1.267, 0.123, 5.128], [1.142, 2.692, 9.658], [5.297, 0.058, 7.612], [2.272, 2.344, 8.471], [1.971, 1.234, 7.342], [5.749, 4.013, 6.837], [7.004, 6.656, 6.042], [10.459, 6.992, 10.882], [10.044, 2.191, 23.436], [4.677, 0.468, 19.866], [7.222, 3.939, 20.222], [0.635, 5.65, 19.681], [1.978, 3.976, 20.172], [3.647, 3.94, 23.863], [2.204, 7.438, 22.341], [4.795, 5.688, 23.429], [3.257, 4.01, 18.457], [4.716, 3.917, 19.897], [4.506, 5.758, 18.18], [10.043, 5.69, 23.445], [6.044, 5.689, 21.844], [6.086, 0.438, 23.81], [0.617, 2.211, 19.725], [1.942, 7.416, 20.208], [8.895, 7.441, 23.872], [1.908, 9.122, 18.255], [8.898, 0.447, 23.871], [1.95, 0.368, 20.188], [8.896, 3.939, 23.866], [4.793, 9.186, 23.435], [0.527, 9.157, 19.735], [0.794, 9.183, 21.86], [7.38, 5.642, 18.3], [8.508, 3.92, 18.588], [10.006, 5.34, 17.804], [0.838, 3.942, 23.809], [7.188, 7.523, 20.096], [8.958, 7.136, 16.393], [2.061, 2.182, 18.36], [3.322, 9.187, 22.047], [4.048, 7.023, 14.969], [9.781, 4.695, 15.236], [3.281, 7.411, 18.626], [8.574, 2.191, 22.047], [0.838, 0.44, 23.809], [7.46, 7.44, 22.338], [9.974, 0.516, 19.986], [3.646, 7.438, 23.862], [10.045, 9.19, 23.446], [5.88, 5.707, 19.705], [8.573, 9.192, 22.06], [3.318, 5.689, 22.046], [8.567, 0.524, 18.508], [0.801, 2.189, 21.854], [4.542, 2.248, 18.013], [7.115, 9.195, 17.998], [0.792, 5.693, 21.858], [3.325, 2.187, 22.053], [6.087, 3.945, 23.81], [5.848, 2.187, 19.725], [3.647, 0.436, 23.866], [5.819, 9.183, 19.683], [9.926, 3.965, 19.999], [9.762, 2.238, 18.067], [9.928, 7.29, 19.735], [7.461, 0.441, 22.343], [9.612, 9.257, 18.297], [8.572, 5.691, 22.056], [6.086, 7.435, 23.805], [8.464, 7.525, 18.298], [7.458, 3.942, 22.338], [3.134, 0.302, 18.505], [4.793, 2.188, 23.442], [5.648, 0.607, 16.517], [6.047, 2.195, 21.859], [4.676, 7.44, 20.073], [0.837, 7.441, 23.819], [6.047, 9.184, 21.852], [2.209, 3.938, 22.337], [2.21, 0.437, 22.339], [9.195, 2.042, 10.388], [7.27, 2.273, 18.29], [9.811, 2.111, 15.288], [3.279, 3.632, 16.287], [6.914, 0.296, 14.168], [7.21, 0.394, 20.13], [7.598, 8.075, 11.746], [7.764, 10.43, 11.207], [2.025, 8.565, 14.364], [2.594, 5.216, 14.535], [2.806, 6.464, 12.457], [6.331, 8.305, 15.312], [6.911, 9.982, 15.922], [4.182, 1.977, 16.099], [8.178, 4.786, 13.245], [8.548, 0.276, 16.403], [5.041, 0.248, 11.555], [4.387, 9.101, 18.18], [2.983, 0.644, 16.315]]}, "structure_after_r2SCAN": {"cell_angstrom": [10.5, 10.5, 29.0], "elements": "Si O O O O O O Si O Si O O Si O Si Si O O O O O O O Si O Si Si Si O Si O O Si O Si O O O Si Si O O O O O O Si Si O O O O O O Si Si O O O O O Si Si O O O O Si O Si O Si Hf O O Hf O O Hf Hf Hf O O Hf O O Hf O O O O O O Hf Hf O O Hf O O O O O O O O Hf O O Hf O O Hf Hf O O Hf O O O O O O Hf O Hf O O O Hf O O O Hf Hf Hf Hf O O O O O Hf Hf Sr O Sr O O O Sr O Sr Sr O O Nb Nb Sr O O O O", "tags": "1110101010101110100110010101011000111110100101100001110011010011010000012111122211122211212122121112111211122212212212112221211112122121212122221111111111111111111", "positions_angstrom": [[7.166, 1.516, 13.554], [0.779, 0.239, 11.027], [1.369, 6.518, 15.135], [4.388, 4.452, 6.014], [2.997, 9.438, 11.486], [7.135, 4.186, 5.947], [2.392, 1.954, 12.121], [8.097, 5.47, 6.322], [7.268, 1.85, 11.954], [2.338, 1.19, 5.758], [6.336, 1.521, 9.695], [5.652, 2.505, 7.391], [5.293, 7.05, 9.515], [6.774, 6.414, 9.906], [10.472, 5.926, 15.654], [0.326, 8.301, 8.383], [9.335, 6.365, 11.75], [5.387, 7.601, 7.991], [7.51, 8.94, 6.925], [10.292, 2.215, 12.431], [3.901, 6.257, 9.733], [2.685, 3.723, 7.726], [7.8, 0.941, 7.515], [0.976, 1.135, 12.429], [9.202, 10.196, 5.369], [6.687, 0.631, 11.008], [0.176, 9.542, 5.701], [2.806, 5.88, 10.91], [9.549, 5.746, 5.621], [2.545, 2.766, 10.761], [1.249, 6.07, 10.371], [5.148, 8.707, 5.73], [6.307, 1.23, 8.163], [0.181, 9.492, 7.315], [1.525, 9.308, 10.859], [7.973, 2.577, 14.378], [9.802, 7.814, 9.567], [5.278, 8.25, 10.634], [7.378, 5.065, 9.122], [5.132, 10.328, 5.986], [6.066, 6.185, 13.387], [1.743, 5.409, 5.786], [5.978, 4.854, 8.228], [2.976, 4.25, 11.126], [0.517, 6.892, 7.593], [3.438, 2.023, 9.586], [4.544, 9.145, 11.772], [0.481, 6.482, 6.019], [0.49, 7.967, 5.233], [2.345, 2.781, 5.3], [3.814, 0.568, 5.44], [4.82, 8.584, 13.262], [1.591, 8.862, 9.292], [1.124, 0.296, 13.761], [2.765, 4.144, 6.156], [6.256, 7.944, 6.661], [7.947, 4.029, 10.157], [2.727, 5.457, 17.54], [8.501, 5.274, 7.898], [5.558, 1.756, 13.841], [6.557, 0.323, 5.323], [7.849, 10.387, 6.254], [5.472, 7.378, 14.258], [0.664, 8.243, 11.721], [1.267, 0.123, 5.128], [1.192, 2.717, 9.672], [5.297, 0.058, 7.612], [2.272, 2.344, 8.471], [1.971, 1.234, 7.342], [5.749, 4.013, 6.837], [7.004, 6.656, 6.042], [10.495, 6.989, 10.881], [10.811, 1.989, 22.824], [5.412, 0.274, 19.3], [7.964, 3.728, 19.622], [1.406, 5.519, 19.079], [2.717, 3.808, 19.567], [4.413, 3.738, 23.25], [2.97, 7.237, 21.728], [5.561, 5.486, 22.816], [3.964, 3.787, 17.87], [5.441, 3.691, 19.314], [5.222, 5.455, 17.531], [10.809, 5.488, 22.832], [6.811, 5.487, 21.232], [6.853, 0.236, 23.198], [1.321, 2.058, 19.132], [2.737, 7.228, 19.487], [9.661, 7.24, 23.259], [2.584, 8.934, 17.496], [9.664, 0.245, 23.258], [2.715, 0.099, 19.583], [9.662, 3.737, 23.254], [5.559, 8.984, 22.822], [1.311, 8.943, 19.121], [1.56, 8.982, 21.247], [8.023, 5.445, 17.722], [9.188, 3.764, 18.005], [10.547, 5.474, 17.335], [1.604, 3.74, 23.197], [7.922, 7.321, 19.532], [9.381, 7.134, 15.836], [2.763, 1.972, 17.79], [4.088, 8.985, 21.434], [4.311, 7.147, 15.382], [9.966, 4.582, 14.927], [4.058, 7.175, 17.735], [9.34, 1.99, 21.435], [1.604, 0.238, 23.197], [8.226, 7.239, 21.725], [10.749, 0.328, 19.388], [4.412, 7.236, 23.249], [10.811, 8.988, 22.834], [6.556, 5.482, 19.105], [9.339, 8.991, 21.448], [4.085, 5.487, 21.433], [9.306, 0.33, 17.972], [1.567, 1.987, 21.241], [5.229, 2.014, 17.431], [7.8, 9.002, 17.486], [1.559, 5.491, 21.245], [4.091, 1.986, 21.44], [6.853, 3.743, 23.197], [6.576, 1.976, 19.129], [4.413, 0.235, 23.253], [6.502, 8.976, 19.12], [10.675, 3.827, 19.35], [10.466, 2.078, 17.504], [10.685, 7.139, 19.31], [8.227, 0.24, 21.73], [10.323, 9.028, 17.757], [9.338, 5.49, 21.444], [6.852, 7.233, 23.193], [9.216, 7.278, 17.865], [8.224, 3.74, 21.725], [3.863, 0.099, 17.928], [5.559, 1.987, 22.829], [6.304, 0.391, 15.951], [6.813, 1.993, 21.246], [5.41, 7.208, 19.304], [1.603, 7.239, 23.206], [6.814, 8.983, 21.24], [2.975, 3.736, 21.724], [2.976, 0.236, 21.726], [9.267, 1.994, 10.258], [7.989, 2.08, 17.694], [10.249, 2.091, 14.986], [3.914, 3.416, 15.697], [7.589, -0.062, 13.688], [7.952, 0.203, 19.549], [7.642, 8.096, 11.898], [7.868, 10.146, 10.659], [2.193, 8.834, 14.801], [3.133, 5.216, 14.222], [3.049, 6.597, 12.286], [6.806, 8.083, 14.871], [7.559, 9.69, 15.551], [4.778, 1.756, 15.54], [8.16, 4.623, 13.008], [9.197, 0.06, 15.899], [5.325, 0.056, 11.656], [5.104, 8.957, 17.584], [3.579, 0.402, 15.755]]}, "run_times": ["melt and quench of 2 cells with the learned potential PET-MAD, 64 runs (163 atoms): 3,030 to 8,620 s each on 4 vCPUs (AMD EPYC, Intel Xeon).", "r²SCAN relaxation, 128 runs (163 atoms): 146 to 1,236 s each on 16 vCPUs (AMD EPYC, Intel Xeon).", "HSE06 single point, 4 runs (163 atoms): 432 to 804 s each on 16 vCPUs (AMD EPYC)."]}